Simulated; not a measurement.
{"formula": "LaTe", "space_group": "Fm-3m", "property": "the elastic constants, and the bulk, shear and Young's moduli", "method": {"name": "small strains, starting from the crystal as relaxed in BLYP", "program": "our DFT code", "run_in": "BLYP", "as_run": ["Our DFT code strained the relaxed crystal, in BLYP."], "in_general": "The cell is strained slightly along each independent direction, its atoms are relaxed, and the elastic constants are read from the stresses, in the ground state's own method and magnetic order. The moduli are Hill's means for a dense polycrystal at 0 K. They say how a perfect crystal gives at first, and nothing of when it yields or breaks. Our DFT code, VASP or ABINIT gives the forces and stresses, and our own scripts fit the constants to them. Outside our DFT code they also relax the atoms, and they correct VASP's stress for its cutoff."}, "notes": ["Our DFT code strained the relaxed crystal, in BLYP."], "caution": "Some of these results are doubtful; see the notes after them.", "structure": {"cell": {"a": 6.625}, "sites": [["La", "4a", 0, 0, 0], ["Te", "4b", 0.5, 0.5, 0.5]], "relaxed_in": "BLYP", "starting_structure": "a measured one from the Crystallography Open Database"}, "values": {"bulk_modulus_in_GPa": 47, "shear_modulus_in_GPa": 20, "Young's_modulus_in_GPa": 52}, "notes_on_the_results": {"notes": ["Elastic constants in GPa (atoms relaxed under strains of about 2%): C₁₁ = 113, C₁₂ = 14.0, C₄₄ = 9.3.", "A polycrystal, by Hill's mean: bulk modulus 47.0 GPa, shear modulus 19.6 GPa, Young's modulus 51.5 GPa, Poisson's ratio 0.32. The crystal is so anisotropic that the mean is only a rough guide, since Reuss's and Voigt's bounds put the shear modulus between 13.7 and 25.4 GPa."]}, "run_times": {"this_calculation": ["Our DFT code, BLYP relaxation in a fixed cell for the elastic constants, 2 runs (2 atoms, 18×18×18 k-mesh, 1 step): 4 to 7 s each on 16 vCPUs (AMD EPYC)."]}}